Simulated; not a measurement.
{"formula": "CuAu6Ge", "space_group": "I4/mmm", "property": "Mössbauer parameters", "of": {"nucleus": "197Au"}, "method": {"name": "r²SCAN", "program": "dft", "known_error": "Those of linear gold(I) were 11 to 38% too small, and those of square-planar gold(III) up to 1.9 mm/s off, most of all where the measured one is near zero."}, "notes": ["Spin–orbit coupling is left out, which can move the gradients at and beside Au. In our tests it moved some heavy elements' by next to nothing, and Bi's in Bi₂Se₃ by over half."], "values": {"sites": {"Au1": {"isomer_shift_mm_per_s": null, "quadrupole_splitting_mm_per_s": 0.33, "Vzz_1e21_V_per_m2": 3.1, "asymmetry": 0, "Vzz_axis": "along c"}, "Au2": {"isomer_shift_mm_per_s": null, "quadrupole_splitting_mm_per_s": -0.54, "Vzz_1e21_V_per_m2": -5.01, "asymmetry": 0.29, "Vzz_axis": "at right angles to c"}}}, "structure": {"cell": {"a": 4.15, "c": 15.565}, "sites": [["Cu", "2a", 0, 0, 0], ["Au", "4e", 0, 0, 0.2487], ["Au", "8g", 0, 0.5, 0.1162], ["Ge", "2b", 0, 0, 0.5]], "relaxed_in": "r²SCAN", "starting_structure": "a calculated one from the Alexandria database"}, "ground_state": {"method": "r²SCAN", "program": "dft", "energy_above_hull_meV_per_atom": 77, "magnetic_order": "none"}, "notes_on_the_results": {"notes": ["The parameters are for atoms at rest. Velocities are for the γ ray of 77.3 keV. The splitting has the sign of eQVzz, for the ground level's tabulated quadrupole moment Q of +547 mb (Stone, IAEA, INDC(NDS)-0833, 2021). A site's number counts its element's sites in the structure's order.", "At Au1 the isomer shift comes out as −0.90 mm/s.", "At Au2 the isomer shift comes out as +0.29 mm/s.", "By Löwdin's projections in the DFT code, Au1's d orbitals hold 9.78 electrons, and dxy + dx²−y² − (dxz + dyz)/2 − dz² is 0.00, with z along the axis of Vzz; Au2's d orbitals hold 9.72 electrons, and dxy + dx²−y² − (dxz + dyz)/2 − dz² is −0.03, with z along the axis of Vzz. These counts move charge from anions to cations, so they compare only between sites with like neighbours, and to about 0.03 electron. A positive imbalance makes Vzz more positive, but uneven p orbitals, which aren't counted, often outweigh it.", "The isomer shift is against a source in Pt, from the density at the nucleus by a straight line that is fitted to the measured shifts of 12 sites. It misses those by nearly a fifth of their range, so the shift isn't given as a value."]}, "run_times": {"this_property": ["r²SCAN single point with electric field gradients (8 atoms, 3,087 k-points): 63 s on 4 vCPUs (Intel Xeon).", "r²SCAN single point with electric field gradients on a coarser k-mesh as a check (8 atoms, 1,600 k-points): 37 s on 4 vCPUs (Intel Xeon).", "r²SCAN single point (8 atoms, 800 k-points): 29 s on 4 vCPUs (AMD EPYC).", "Together these used 8.6 vCPU-minutes."]}}